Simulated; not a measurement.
{"formula": "AgBS2O8", "space_group": "P4/ncc", "property": "infrared spectrum", "method": {"name": "r²SCAN, from the harmonic vibrations at Γ and the Born charges", "program": "dft", "known_error": "In our tests of r²SCAN on 200 measured infrared and Raman lines of 41 crystals, half of the frequencies were within 1.6% and nine in ten within 7%, soft ones worst, but no intensity was compared with a measurement."}, "notes": ["By symmetry, the optical modes are 8A1g + 9B1g + 8B2g + 19Eg, seen in Raman spectra alone; 9A2u + 18Eu, seen in infrared spectra alone; and 9A1u + 9A2g + 8B1u + 7B2u, seen in neither.", "Only a few kinds of bond are examined in naming a mode's motion, so it may also stretch others.", "The lines are at their harmonic, transverse frequencies. Stability away from Γ wasn't calculated. Intensities are areas, averaged over directions and for a mole of the formula as it's written. A relative one has the largest as 100, and is null where symmetry forbids the line. Brackets give the direction of the field that is absorbed. Only the main shares of the kinetic energy are given.", "The remaining notes are on the crystal's structure and ground state.", "r²SCAN puts Cu's and Ag's filled d levels too high, so such a compound's gap is typically 0.8 to 1.5 eV too narrow, and can close."], "structure": {"origin_choice": 2, "cell": {"a": 8.68, "c": 7.298}, "sites": [["Ag", "4c", 0.25, 0.25, 0.0749], ["B", "4b", 0.75, 0.25, 0], ["S", "8f", 0.0875, 0.9125, 0.25], ["O", "16g", 0.0616, 0.115, 0.8277], ["O", "16g", 0.1122, 0.7176, 0.8908]], "relaxed_in": "r²SCAN", "starting_structure": "a calculated one from the Open Quantum Materials Database"}, "values": {"infrared_active_lines": 27, "strongest_line_cm-1": 1015, "its_intensity_km_per_mol": 2606, "total_intensity_km_per_mol": 8534, "highest_polar_longitudinal_frequency_cm-1": 1402, "lines": [{"frequency_cm-1": 33, "symmetry": "A1g", "relative_intensity": null, "raman_active": true, "kinetic_energy": "Ag 100%"}, {"frequency_cm-1": 38, "symmetry": "Eg", "relative_intensity": null, "raman_active": true, "kinetic_energy": "Ag 98%"}, {"frequency_cm-1": 40, "symmetry": "Eu (⊥ c)", "relative_intensity": 0, "raman_active": false, "kinetic_energy": "Ag 100%"}, {"frequency_cm-1": 41, "symmetry": "A2u (∥ c)", "relative_intensity": 1, "raman_active": false, "kinetic_energy": "Ag 65%, O 22%"}, {"frequency_cm-1": 42, "symmetry": "B1g", "relative_intensity": null, "raman_active": true, "kinetic_energy": "O 62%, S 32%"}, {"frequency_cm-1": 53, "symmetry": "B1u", "relative_intensity": null, "raman_active": false, "kinetic_energy": "O 71%, S 29%"}, {"frequency_cm-1": 55, "symmetry": "Eg", "relative_intensity": null, "raman_active": true, "kinetic_energy": "Ag 96%"}, {"frequency_cm-1": 57, "symmetry": "A2g", "relative_intensity": null, "raman_active": false, "kinetic_energy": "Ag 98%"}, {"frequency_cm-1": 58, "symmetry": "Eu (⊥ c)", "relative_intensity": 3, "raman_active": false, "kinetic_energy": "Ag 65%, O 23%"}, {"frequency_cm-1": 67, "symmetry": "A1u", "relative_intensity": null, "raman_active": false, "kinetic_energy": "Ag 100%"}, {"frequency_cm-1": 70, "symmetry": "Eg", "relative_intensity": null, "raman_active": true, "kinetic_energy": "O 78%, S 16%"}, {"frequency_cm-1": 84, "symmetry": "Eu (⊥ c)", "relative_intensity": 0, "raman_active": false, "kinetic_energy": "O 78%, S 17%"}, {"frequency_cm-1": 103, "symmetry": "Eg", "relative_intensity": null, "raman_active": true, "kinetic_energy": "O 64%, S 25%"}, {"frequency_cm-1": 127, "symmetry": "B1g", "relative_intensity": null, "raman_active": true, "kinetic_energy": "O 77%, S 23%"}, {"frequency_cm-1": 130, "symmetry": "Eg", "relative_intensity": null, "raman_active": true, "kinetic_energy": "O 78%, S 21%"}, {"frequency_cm-1": 135, "symmetry": "A2g", "relative_intensity": null, "raman_active": false, "kinetic_energy": "O 70%, S 28%"}, {"frequency_cm-1": 143, "symmetry": "Eu (⊥ c)", "relative_intensity": 0, "raman_active": false, "kinetic_energy": "O 83%, S 16%"}, {"frequency_cm-1": 151, "symmetry": "B1u", "relative_intensity": null, "raman_active": false, "kinetic_energy": "O 87%"}, {"frequency_cm-1": 153, "symmetry": "A2u (∥ c)", "relative_intensity": 0, "raman_active": false, "kinetic_energy": "O 86%"}, {"frequency_cm-1": 159, "symmetry": "A2g", "relative_intensity": null, "raman_active": false, "kinetic_energy": "O 88%"}, {"frequency_cm-1": 178, "symmetry": "B2u", "relative_intensity": null, "raman_active": false, "kinetic_energy": "O 86%"}, {"frequency_cm-1": 179, "symmetry": "A1g", "relative_intensity": null, "raman_active": true, "kinetic_energy": "O 82%, S 18%"}, {"frequency_cm-1": 192, "symmetry": "Eu (⊥ c)", "relative_intensity": 0, "raman_active": false, "kinetic_energy": "O 92%"}, {"frequency_cm-1": 193, "symmetry": "Eg", "relative_intensity": null, "raman_active": true, "kinetic_energy": "O 92%"}, {"frequency_cm-1": 218, "symmetry": "A1u", "relative_intensity": null, "raman_active": false, "kinetic_energy": "O 65%, S 32%"}, {"frequency_cm-1": 223, "symmetry": "B2g", "relative_intensity": null, "raman_active": true, "kinetic_energy": "O 97%"}, {"frequency_cm-1": 239, "symmetry": "B1g", "relative_intensity": null, "raman_active": true, "kinetic_energy": "O 93%"}, {"frequency_cm-1": 244, "symmetry": "A2u (∥ c)", "relative_intensity": 0, "raman_active": false, "kinetic_energy": "O 83%, S 16%"}, {"frequency_cm-1": 247, "symmetry": "Eu (⊥ c)", "relative_intensity": 0, "raman_active": false, "kinetic_energy": "O 93%"}, {"frequency_cm-1": 248, "symmetry": "A1u", "relative_intensity": null, "raman_active": false, "kinetic_energy": "O 99%"}, {"frequency_cm-1": 248, "symmetry": "B2g", "relative_intensity": null, "raman_active": true, "kinetic_energy": "O 65%, S 32%"}, {"frequency_cm-1": 249, "symmetry": "Eg", "relative_intensity": null, "raman_active": true, "kinetic_energy": "O 91%"}, {"frequency_cm-1": 300, "symmetry": "B2u", "relative_intensity": null, "raman_active": false, "kinetic_energy": "O 84%, S 16%"}, {"frequency_cm-1": 300, "symmetry": "Eu (⊥ c)", "relative_intensity": 0, "raman_active": false, "kinetic_energy": "O 77%, S 21%"}, {"frequency_cm-1": 302, "symmetry": "A1g", "relative_intensity": null, "raman_active": true, "kinetic_energy": "O 90%"}, {"frequency_cm-1": 302, "symmetry": "Eg", "relative_intensity": null, "raman_active": true, "kinetic_energy": "O 80%, S 19%"}, {"frequency_cm-1": 304, "symmetry": "B1u", "relative_intensity": null, "raman_active": false, "kinetic_energy": "O 80%, S 20%"}, {"frequency_cm-1": 309, "symmetry": "A2g", "relative_intensity": null, "raman_active": false, "kinetic_energy": "O 77%, S 23%"}, {"frequency_cm-1": 371, "symmetry": "A2g", "relative_intensity": null, "raman_active": false, "kinetic_energy": "O 90%"}, {"frequency_cm-1": 377, "symmetry": "B1u", "relative_intensity": null, "raman_active": false, "kinetic_energy": "O 89%"}, {"frequency_cm-1": 378, "symmetry": "B1g", "relative_intensity": null, "raman_active": true, "kinetic_energy": "O 84%, S 16%"}, {"frequency_cm-1": 381, "symmetry": "A2u (∥ c)", "relative_intensity": 0, "raman_active": false, "kinetic_energy": "O 85%, S 15%"}, {"frequency_cm-1": 410, "symmetry": "Eg", "relative_intensity": null, "raman_active": true, "kinetic_energy": "O 98%"}, {"frequency_cm-1": 414, "symmetry": "Eu (⊥ c)", "relative_intensity": 0, "raman_active": false, "kinetic_energy": "O 97%"}, {"frequency_cm-1": 454, "symmetry": "B2u", "relative_intensity": null, "raman_active": false, "kinetic_energy": "O 100%"}, {"frequency_cm-1": 455, "symmetry": "A1g", "relative_intensity": null, "raman_active": true, "kinetic_energy": "O 99%"}, {"frequency_cm-1": 457, "symmetry": "A1u", "relative_intensity": null, "raman_active": false, "kinetic_energy": "O 93%"}, {"frequency_cm-1": 458, "symmetry": "B2g", "relative_intensity": null, "raman_active": true, "kinetic_energy": "O 95%"}, {"frequency_cm-1": 460, "symmetry": "Eu (⊥ c)", "relative_intensity": 1, "raman_active": false, "kinetic_energy": "O 83%"}, {"frequency_cm-1": 468, "symmetry": "Eg", "relative_intensity": null, "raman_active": true, "kinetic_energy": "O 83%"}, {"frequency_cm-1": 526, "symmetry": "A1u", "relative_intensity": null, "raman_active": false, "kinetic_energy": "O 73%, S 22%"}, {"frequency_cm-1": 532, "symmetry": "B2g", "relative_intensity": null, "raman_active": true, "kinetic_energy": "O 74%, S 18%"}, {"frequency_cm-1": 537, "symmetry": "Eu (⊥ c)", "relative_intensity": 5, "raman_active": false, "kinetic_energy": "O 62%, S 23%, B 15%"}, {"frequency_cm-1": 541, "symmetry": "Eg", "relative_intensity": null, "raman_active": true, "kinetic_energy": "O 63%, S 23%"}, {"frequency_cm-1": 550, "symmetry": "A2u (∥ c)", "relative_intensity": 33, "raman_active": false, "kinetic_energy": "O 61%, S 27%"}, {"frequency_cm-1": 555, "symmetry": "B1u", "relative_intensity": null, "raman_active": false, "kinetic_energy": "O 79%, S 21%"}, {"frequency_cm-1": 556, "symmetry": "B1g", "relative_intensity": null, "raman_active": true, "kinetic_energy": "O 61%, S 27%"}, {"frequency_cm-1": 565, "symmetry": "A2g", "relative_intensity": null, "raman_active": false, "kinetic_energy": "O 81%, S 19%"}, {"frequency_cm-1": 578, "symmetry": "Eu (⊥ c)", "relative_intensity": 0, "raman_active": false, "kinetic_energy": "O 68%, S 30%"}, {"frequency_cm-1": 583, "symmetry": "Eg", "relative_intensity": null, "raman_active": true, "kinetic_energy": "O 70%, S 29%"}, {"frequency_cm-1": 608, "symmetry": "A1g", "relative_intensity": null, "raman_active": true, "kinetic_energy": "O 66%, S 34%"}, {"frequency_cm-1": 612, "symmetry": "Eu (⊥ c)", "relative_intensity": 15, "raman_active": false, "kinetic_energy": "O 63%, S 29%"}, {"frequency_cm-1": 619, "symmetry": "B2u", "relative_intensity": null, "raman_active": false, "kinetic_energy": "O 75%, S 25%"}, {"frequency_cm-1": 621, "symmetry": "B2u", "relative_intensity": null, "raman_active": false, "kinetic_energy": "O 93%"}, {"frequency_cm-1": 621, "symmetry": "A1g", "relative_intensity": null, "raman_active": true, "kinetic_energy": "O 98%"}, {"frequency_cm-1": 621, "symmetry": "Eg", "relative_intensity": null, "raman_active": true, "kinetic_energy": "O 65%, S 28%"}, {"frequency_cm-1": 644, "symmetry": "B2g", "relative_intensity": null, "raman_active": true, "kinetic_energy": "O 99%"}, {"frequency_cm-1": 645, "symmetry": "A1u", "relative_intensity": null, "raman_active": false, "kinetic_energy": "O 98%"}, {"frequency_cm-1": 656, "symmetry": "B1g", "relative_intensity": null, "raman_active": true, "kinetic_energy": "O 78%"}, {"frequency_cm-1": 662, "symmetry": "A2u (∥ c)", "relative_intensity": 5, "raman_active": false, "kinetic_energy": "O 76%, B 15%"}, {"frequency_cm-1": 740, "symmetry": "B1u", "relative_intensity": null, "raman_active": false, "kinetic_energy": "O 61%, S 39%"}, {"frequency_cm-1": 748, "symmetry": "A2g", "relative_intensity": null, "raman_active": false, "kinetic_energy": "O 62%, S 38%"}, {"frequency_cm-1": 867, "symmetry": "A1u", "relative_intensity": null, "raman_active": false, "kinetic_energy": "O 53%, B 35%"}, {"frequency_cm-1": 871, "symmetry": "B2g", "relative_intensity": null, "raman_active": true, "kinetic_energy": "O 51%, B 39%"}, {"frequency_cm-1": 877, "symmetry": "Eg", "relative_intensity": null, "raman_active": true, "kinetic_energy": "O 59%, B 35%"}, {"frequency_cm-1": 877, "symmetry": "Eu (⊥ c)", "relative_intensity": 2, "raman_active": false, "kinetic_energy": "O 55%, B 40%"}, {"frequency_cm-1": 885, "symmetry": "A2u (∥ c)", "relative_intensity": 68, "raman_active": false, "kinetic_energy": "O 78%, S 21%", "motion": "stretches S–O"}, {"frequency_cm-1": 887, "symmetry": "B1g", "relative_intensity": null, "raman_active": true, "kinetic_energy": "O 78%, S 21%", "motion": "stretches S–O"}, {"frequency_cm-1": 910, "symmetry": "Eu (⊥ c)", "relative_intensity": 0, "raman_active": false, "kinetic_energy": "O 81%", "motion": "stretches S–O"}, {"frequency_cm-1": 913, "symmetry": "Eg", "relative_intensity": null, "raman_active": true, "kinetic_energy": "O 80%", "motion": "stretches S–O and B–O"}, {"frequency_cm-1": 937, "symmetry": "B1g", "relative_intensity": null, "raman_active": true, "kinetic_energy": "B 67%, S 20%", "motion": "stretches B–O"}, {"frequency_cm-1": 943, "symmetry": "A2u (∥ c)", "relative_intensity": 7, "raman_active": false, "kinetic_energy": "B 65%, S 20%, O 15%", "motion": "stretches B–O"}, {"frequency_cm-1": 989, "symmetry": "Eg", "relative_intensity": null, "raman_active": true, "kinetic_energy": "B 55%, O 26%, S 19%", "motion": "stretches B–O"}, {"frequency_cm-1": 992, "symmetry": "Eu (⊥ c)", "relative_intensity": 12, "raman_active": false, "kinetic_energy": "B 59%, O 23%, S 18%", "motion": "stretches B–O"}, {"frequency_cm-1": 1003, "symmetry": "B2g", "relative_intensity": null, "raman_active": true, "kinetic_energy": "O 58%, B 34%", "motion": "stretches B–O and S–O"}, {"frequency_cm-1": 1015, "symmetry": "Eu (⊥ c)", "relative_intensity": 100, "raman_active": false, "kinetic_energy": "O 60%, B 32%", "motion": "stretches B–O and S–O"}, {"frequency_cm-1": 1027, "symmetry": "A1u", "relative_intensity": null, "raman_active": false, "kinetic_energy": "O 53%, B 40%", "motion": "stretches B–O"}, {"frequency_cm-1": 1052, "symmetry": "A1g", "relative_intensity": null, "raman_active": true, "kinetic_energy": "O 99%", "motion": "stretches S–O"}, {"frequency_cm-1": 1053, "symmetry": "B2u", "relative_intensity": null, "raman_active": false, "kinetic_energy": "O 99%", "motion": "stretches S–O"}, {"frequency_cm-1": 1061, "symmetry": "Eg", "relative_intensity": null, "raman_active": true, "kinetic_energy": "O 50%, B 41%", "motion": "stretches B–O"}, {"frequency_cm-1": 1105, "symmetry": "B1u", "relative_intensity": null, "raman_active": false, "kinetic_energy": "O 78%, S 22%", "motion": "stretches S–O"}, {"frequency_cm-1": 1114, "symmetry": "A2g", "relative_intensity": null, "raman_active": false, "kinetic_energy": "O 77%, S 23%", "motion": "stretches S–O"}, {"frequency_cm-1": 1186, "symmetry": "Eg", "relative_intensity": null, "raman_active": true, "kinetic_energy": "O 67%, S 25%", "motion": "stretches S–O"}, {"frequency_cm-1": 1189, "symmetry": "Eu (⊥ c)", "relative_intensity": 13, "raman_active": false, "kinetic_energy": "O 66%, S 25%", "motion": "stretches S–O"}, {"frequency_cm-1": 1198, "symmetry": "A1u", "relative_intensity": null, "raman_active": false, "kinetic_energy": "O 65%, S 26%", "motion": "stretches S–O"}, {"frequency_cm-1": 1199, "symmetry": "B2g", "relative_intensity": null, "raman_active": true, "kinetic_energy": "O 61%, S 28%", "motion": "stretches S–O"}, {"frequency_cm-1": 1220, "symmetry": "A1g", "relative_intensity": null, "raman_active": true, "kinetic_energy": "O 66%, S 34%", "motion": "stretches S–O"}, {"frequency_cm-1": 1238, "symmetry": "B2u", "relative_intensity": null, "raman_active": false, "kinetic_energy": "O 63%, S 37%", "motion": "stretches S–O"}, {"frequency_cm-1": 1308, "symmetry": "B1u", "relative_intensity": null, "raman_active": false, "kinetic_energy": "O 54%, S 46%", "motion": "stretches S–O"}, {"frequency_cm-1": 1310, "symmetry": "B1g", "relative_intensity": null, "raman_active": true, "kinetic_energy": "O 54%, S 46%", "motion": "stretches S–O"}, {"frequency_cm-1": 1329, "symmetry": "Eg", "relative_intensity": null, "raman_active": true, "kinetic_energy": "O 53%, S 46%", "motion": "stretches S–O"}, {"frequency_cm-1": 1335, "symmetry": "Eu (⊥ c)", "relative_intensity": 54, "raman_active": false, "kinetic_energy": "O 53%, S 46%", "motion": "stretches S–O"}, {"frequency_cm-1": 1354, "symmetry": "A2g", "relative_intensity": null, "raman_active": false, "kinetic_energy": "O 54%, S 46%", "motion": "stretches S–O"}, {"frequency_cm-1": 1392, "symmetry": "A2u (∥ c)", "relative_intensity": 6, "raman_active": false, "kinetic_energy": "O 54%, S 46%", "motion": "stretches S–O"}]}, "ground_state": {"method": "r²SCAN", "program": "dft", "energy_above_hull_meV_per_atom": 0, "magnetic_order": "none"}, "notes_on_the_results": {"notes": ["The Born charges, as means over directions and each element's atoms, are 1.55 for Ag, 2.67 for B, 3.69 for S and −1.45 for O. A line's dipole needn't follow from the mean Born charges, since their principal values run from −2.88 to −0.89 for O."]}, "run_times": {"this_property": ["r²SCAN DFPT Γ-point phonons, permittivity and Born charges with their ground state (48 atoms, 16 k-points, further k-points of its own for the field's response): 1.8 min on 16 vCPUs (AMD EPYC)."]}}